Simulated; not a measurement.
{"formula": "HgCdSe2", "space_group": "P-4m2", "property": "Raman spectrum", "method": {"name": "harmonic modes at Γ, from force constants by displacements in r²SCAN+rVV10, and Born charges and Raman tensors by perturbation theory in r²SCAN, with Placzek's formula for a powder's areas at 532 nm and 300 K, off resonance", "program": "The DFT code, with our own scripts for the modes, their symmetries and their areas", "known_error": "In our tests on 40 insulators, half of 110 measured Raman lines were met within 1.4%, and nine in ten within 7%."}, "notes": ["Strongest means of largest area. Widths aren't calculated, and a narrow line may stand taller.", "Only a few kinds of bond are examined in naming a mode's motion, so it may also stretch others.", "Stability away from Γ wasn't calculated.", "The remaining notes are on the crystal's structure and ground state.", "With spin–orbit coupling a gap in r²SCAN+rVV10 is usually too narrow, so it needn't be nearer the real one than the gap without."], "caution": "Some of these results are doubtful; see the notes after them.", "values": {"lines_allowed_by_symmetry": 6, "strongest_line_cm-1": null, "strongest_line_percent_of_area": null, "strongest_line_efficiency_1e-9_per_cm_per_sr": null, "total_efficiency_1e-9_per_cm_per_sr": null, "lines": [{"frequency_cm-1": 21, "symmetry": "E", "area_percent_of_strongest": null, "kinetic_energy_and_motion": "Hg 39%, Cd 38%, Se 22%"}, {"frequency_cm-1": 110, "symmetry": "B2", "area_percent_of_strongest": null, "kinetic_energy_and_motion": "Hg 57%, Cd 25%, Se 19%; stretches Hg–Se"}, {"frequency_cm-1": 142, "symmetry": "E", "area_percent_of_strongest": null, "kinetic_energy_and_motion": "Se 72%, Hg 16%; stretches Hg–Se"}, {"frequency_cm-1": 154, "symmetry": "B2", "area_percent_of_strongest": null, "kinetic_energy_and_motion": "Cd 52%, Se 48%; stretches Cd–Se"}, {"frequency_cm-1": 173, "symmetry": "A1", "area_percent_of_strongest": null, "kinetic_energy_and_motion": "Se 100%"}, {"frequency_cm-1": 183, "symmetry": "E", "area_percent_of_strongest": null, "kinetic_energy_and_motion": "Se 72%, Cd 27%; stretches Cd–Se"}], "optical_modes_by_where_symmetry_allows_them": {"Raman": "A1", "Raman and infrared": "2B2 + 3E"}, "mean_electronic_permittivity": null}, "structure": {"cell": {"a": 4.336, "c": 6.105}, "sites": [["Hg", "1a", 0, 0, 0], ["Cd", "1c", 0.5, 0.5, 0.5], ["Se", "2g", 0, 0.5, 0.2529]], "relaxed_in": "r²SCAN+rVV10", "starting_structure": "a calculated one from the Materials Project"}, "ground_state": {"method": "r²SCAN+rVV10", "program": "dft", "energy_above_hull_meV_per_atom": 17, "magnetic_order": "none"}, "notes_on_the_results": {"notes": ["In r²SCAN+rVV10 the crystal has almost no gap, so any laser would be in resonance.", "In r²SCAN+rVV10 the least direct gap is only 0.14 eV, under our limit of 0.3 eV, below which the response to a field may not be converged.", "In r²SCAN+rVV10 the least direct gap is only 0.14 eV, under our limit of 0.7 eV, below which a response of third order depends strongly on the gap, and may not be converged. So the lines' areas, the permittivity and any longitudinal frequency are unsettled, and nothing that rests on them counts as a value.", "Its lines under 50 cm⁻¹ aren't counted among the strongest, in the shares or in the efficiencies. They lie close to the laser's own line, and their areas go nearly as the inverse square of an unsure frequency. As calculated, and in percent of the strongest line above 50 cm⁻¹, the area is 6233 at 21 cm⁻¹.", "By the unsettled areas, the line of largest area above 50 cm⁻¹, at 173 cm⁻¹ and of symmetry A1, has an efficiency of 466 × 10⁻⁹ per cm and steradian, and 37% of the area of all the transverse lines above 50 cm⁻¹. Together, they have 1256 × 10⁻⁹ per cm and steradian.", "The line at 110 cm⁻¹ is 93% as strong as the strongest, so a small error could make them change places.", "In the vibration at 173 cm⁻¹, with the largest move of an atom taken as 0.1 Å, the first-order changes of length include +0.06 Å for Cd–Se (2.64 Å long) and −0.06 Å for Hg–Se (2.66 Å long).", "With a least direct gap of only 0.14 eV in r²SCAN+rVV10, the Raman strengths are rough, and in our test a gap of 1.2 eV gave ZnO the wrong strongest line. They grow fast as a gap narrows, so any error in the gap shows in them, and a laser of 2.33 eV that is near the real gap, or above it, gives other strengths, by resonance.", "Polar modes are given at their transverse frequencies, with only the Raman area that is scattered within about 15 cm⁻¹ of those. Their longitudinal and oblique waves scatter at other frequencies, up to 191 cm⁻¹, and are left out of the lines, the total and the shares.", "Spin–orbit coupling, which this spectrum leaves out, closes the crystal's calculated gap, and if it closes the real one these values don't hold.", "The remaining notes are on the crystal's structure and ground state.", "In r²SCAN+rVV10, a gap as narrow as this crystal's is often half the real one, or less."]}, "run_times": {"this_property": ["r²SCAN+rVV10 finite-difference Γ-point phonons with their ground state, 2 runs (4 atoms): 52 s (360 k-points) and 1.9 min (1,280 k-points) on 16 vCPUs (Intel Xeon).", "r²SCAN DFPT permittivity and Born charges with their ground state (4 atoms, 360 k-points, 4,212-point k-mesh for the density and further k-points of its own for the field's response): 43 s on 4 vCPUs (AMD EPYC 9R45).", "r²SCAN DFPT Raman tensors and χ⁽²⁾ with their ground state (4 atoms, 144 k-points, 3,888-point k-mesh for the density and further k-points of its own for the field's response): 6.3 min on 16 vCPUs (Intel Xeon).", "Together these used 2.5 vCPU-hours."]}}